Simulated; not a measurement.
{"formula": "BaCaFeN2", "space_group": "C2/m", "property": "effective masses", "method": {"name": "r²SCAN without spin–orbit coupling or phonons, as the bare bands' conductivity masses, averaged over each edge's carriers at 300 K", "program": "The DFT code and BoltzTraP2 26.3.1", "known_error": "We have no test on magnets or on bands as narrow as its holes', whose masses depend strongly on the functional, and whose real carriers often hop as small polarons."}, "notes": ["A carrier's mass is the harmonic mean over directions.", "The distance to the next band is the least at one k-point, among the states within 0.1 eV of the edge.", "The moments are held in their order, which a real crystal may have lost at 300 K. Another order, even of nearly the same energy, can halve or double a heavy mass.", "The remaining notes are on the crystal's structure and ground state.", "r²SCAN can choose the wrong magnetic order, or give one to a crystal that really has none.", "r²SCAN puts the magnetic metals Cr, Fe and Co too low in energy beside many of their compounds, so this crystal's energy above the hull may be too high."], "caution": "Some of these results are doubtful; see the notes after them.", "structure": {"cell": {"a": 12.514, "b": 4.984, "c": 8.276, "beta": 130.36}, "sites": [["Ba", "4i", 0.0765, 0, 0.3562], ["Ca", "4i", 0.3089, 0, 0.1631], ["Fe", "4i", 0.3745, 0, 0.8845], ["N", "4i", 0.1919, 0, 0.784], ["N", "4i", 0.4917, 0, 0.8177]], "relaxed_in": "r²SCAN", "starting_structure": "a calculated one, made by putting other elements into a structure from the Materials Project or the Crystallography Open Database and relaxing it with the learned potential PET-OMat"}, "values": {"electron_mass_mₑ": 2.7, "electron_masses_by_direction_mₑ": {"at 5° from [10−1]": 1.9, "along b": 2.1, "at 24° from [101]": 8.7}, "electron_density_of_states_mass_mₑ": 5.2, "effective_density_of_conduction_states_at_300_K_per_cm3": 3e+20, "distance_to_the_next_conduction_band_of_its_spin_eV": 0.0, "hole_mass_mₑ": 7.0, "hole_masses_by_direction_mₑ": {"at 19° from the normal to the ab plane": 6.3, "along b": 7.2, "at 19° from a": 7.6}, "hole_density_of_states_mass_mₑ": 9.4, "effective_density_of_valence_states_at_300_K_per_cm3": 7.2e+20, "distance_to_the_next_valence_band_of_its_spin_eV": 0.03}, "ground_state": {"method": "r²SCAN", "program": "dft", "energy_above_hull_meV_per_atom": 35, "magnetic_order": "antiferromagnetic"}, "notes_on_the_results": {"notes": ["The gap of these bands, 0.98 eV, is well under HSE06's, 1.70, but HSE06 can overstate the gaps of such compounds, so either may be the nearer.", "The magnetic cell is twice as large as the crystal's primitive cell. That folds the bands, so the next band can be the same one, brought from another wavevector.", "The remaining notes are on the crystal's structure and ground state.", "Without a U, the gap in r²SCAN of a compound with moments on an open d shell can be several times too narrow."]}, "run_times": {"this_property": ["r²SCAN single point with band energies, 7 runs (20 atoms, 120 k-points, spin-polarised): from 16 s (bands at 2 k-points) to 63 s (bands at 320 k-points) on 16 vCPUs (AMD EPYC), summing to 5.0 min.", "BoltzTraP2, band interpolation and Boltzmann transport (20 atoms, 16 bands, 708 irreducible k-points): 25 s on 4 vCPUs (AMD EPYC).", "Together these used 82 vCPU-minutes."]}}